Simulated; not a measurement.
{"formula": "La3Ni3Ru", "space_group": "C2/m", "property": "orbital make-up of the electronic states", "method": {"name": "r²SCAN, with Löwdin's projections of the states", "program": "our DFT code", "known_error": "In our tests on 61 crystals, our DFT code and VASP agreed within 0.05 eV on a centre and 1 point on a share nine times in ten, but another choice of orbitals often changes a share by 10 to 60% of itself, and typically moves a centre by 0.1 eV, or by 0.3 for an early metal's d and 0.7 for a metal's p."}, "notes": ["Our DFT code projects the states on free atoms' orbitals, made orthogonal by Löwdin's method, and our own script averages over energy, so counts and shares are approximate.", "A shell's centre is the mean energy of the middle 80% of its filled states, over all its element's atoms, and its marks are the means around their 10% and 90% points. Its count includes its share of the bonds, so a formally empty shell has one too.", "Energies are from the Fermi level, and states are counted down to −12 eV, or −17 for La 5d. A shell may have gaps between its marks, so its centre is a mean and needn't be a level. Weight in a distant band can pull a mark far out, and the centre too.", "Densities of states are of both spins, and are converged to about 5%, except beside narrow peaks and in dips. Those at the Fermi level are averaged over about 0.1 eV, so beside a steep edge they take in its tail.", "The rest of the states lies in shells that aren't named, such as most elements' outer s, or in no orbital, as between the atoms. Most metals' empty p shells aren't projected on, so their neighbours' counts and shares take in part of that weight.", "The d shell of La is wide enough to take in part of the neighbours' states, so its weight in the filled states and at the Fermi level can be too high.", "The f shell of La is empty in the free atom, so its count is mixed in from other states, and its weight in the filled states and at the Fermi level depends much on the projection."], "values": {"filled_shells": {"La 5d": {"electrons_per_atom": 2.2, "centre_eV": -2.12, "lower_mark_eV": -3.8, "upper_mark_eV": -0.5}, "La 4f": {"electrons_per_atom": 0.2, "centre_eV": -1.61, "lower_mark_eV": -3.1, "upper_mark_eV": -0.4}, "Ni 3d": {"electrons_per_atom": 8.8, "centre_eV": -1.89, "lower_mark_eV": -2.9, "upper_mark_eV": -0.9}, "Ru 4d": {"electrons_per_atom": 7.5, "centre_eV": -2.11, "lower_mark_eV": -3.6, "upper_mark_eV": -0.6}}, "states_at_the_fermi_level_per_eV_per_atom": 0.76, "mean_states_per_eV_per_atom_in_ranges_from_the_fermi_level": {"−1.5 to 0 eV": 1.45, "−0.3 to 0 eV": 0.67, "0 to 0.3 eV": 0.9, "0 to 1.5 eV": 1.01}, "shares_at_the_fermi_level_percent": {"La 5d": 37, "Ni 3d": 25, "Ru 4d": 17, "La 4f": 4, "the rest": 17}, "states_at_the_fermi_level_per_eV_per_atom_of_its_element": {"La 5d": 0.66, "La 4f": 0.064, "Ni 3d": 0.45, "Ru 4d": 0.9}}, "structure": {"cell": {"a": 10.787, "b": 4.087, "c": 14.531, "beta": 107.25}, "sites": [["La", "4i", 0.0522, 0, 0.274], ["La", "4i", 0.1694, 0, 0.5767], ["La", "4i", 0.3155, 0, 0.9056], ["Ni", "4i", 0.0454, 0, 0.9364], ["Ni", "4i", 0.345, 0, 0.2814], ["Ni", "4i", 0.4614, 0, 0.5717], ["Ru", "4i", 0.4046, 0, 0.134]], "relaxed_in": "r²SCAN", "starting_structure": "a calculated one from the Alexandria database"}, "ground_state": {"method": "r²SCAN", "program": "our DFT code", "energy_above_hull_meV_per_atom": 75, "magnetic_order": "none"}, "notes_on_the_results": {"notes": ["Within 1.5 eV of the Fermi level the density of states, per eV and atom and averaged over about 0.1 eV, is highest (2.52) at −1.40 eV. Within 1.5 eV of the Fermi level it is lowest (0.65) at −0.15 eV."]}, "run_times": {"this_property": ["Our DFT code, r²SCAN single point with density of states (14 atoms, 10×10×10 k-mesh, 17×17×17 k-mesh for the density of states): 4.2 min on 16 vCPUs (AMD EPYC)."]}}